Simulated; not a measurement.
{"formula": "Rb3LiU2Se6", "space_group": "C2/m", "property": "band gap", "method": {"name": "HSE06, without phonons or spin–orbit coupling", "program": "dft", "known_error": "We have no test on such magnets, and in our tests on four magnetic dioxides of actinides HSE06 missed the measured gap by 0.3 eV on average."}, "notes": ["HSE06 with spin–orbit coupling isn't set up here for magnets.", "Spin–orbit coupling, which is left out, splits a partly filled f shell, and may change this gap markedly.", "The remaining notes are on the crystal's structure and ground state.", "A partly filled 5f shell has several states in r²SCAN, and a calculation can end in one that is up to 0.1 eV per atom above the lowest, with another gap and another ranking of the magnetic orders.", "The ground state's moments on uranium are the spins alone, without the orbital moments that spin–orbit coupling brings. The real moments on uranium, and their order, may be quite different, or they may vanish.", "r²SCAN puts the filled 5f levels of uranium too high and the empty ones too low, which can close a gap, and then makes its magnetic order unreliable.", "The ground state's two gaps alone don't show whether spin–orbit coupling has inverted the bands.", "r²SCAN+rVV10 can give a metal moments that are too large, or that the real one lacks, and can choose the wrong order."], "caution": "Some of these results are doubtful; see the notes after them.", "values": {"band_gap_eV": 2.13, "gap_type": "direct", "valence_top_at": "Γ", "conduction_bottom_at": "Γ", "least_direct_gap_eV": 2.13, "band_gap_with_spin_orbit_eV": null}, "structure": {"cell": {"a": 7.313, "b": 12.671, "c": 8.216, "beta": 107.06}, "sites": [["Rb", "2a", 0, 0, 0], ["Rb", "4g", 0, 0.3411, 0], ["Li", "2d", 0, 0.5, 0.5], ["U", "4h", 0, 0.1672, 0.5], ["Se", "4i", 0.2196, 0, 0.6927], ["Se", "8j", 0.2394, 0.326, 0.698]], "relaxed_in": "r²SCAN+rVV10", "starting_structure": "a calculated one from the Alexandria database"}, "ground_state": {"method": "r²SCAN+rVV10", "program": "dft", "energy_above_hull_meV_per_atom": 8, "band_gap_eV": 0.0, "band_gap_with_spin_orbit_eV": 0.11, "magnetic_order": "ferromagnetic", "kind_of_order_is_decided_in_this_method": false}, "notes_on_the_results": {"notes": ["Both edges belong to the majority spin.", "HSE06's state is the lower of two that were found with the d or f orbitals filled differently, by 53 meV per atom.", "The structure was relaxed as a metal's, since r²SCAN+rVV10 leaves it no gap.", "The remaining notes are on the crystal's structure and ground state.", "The magnetic order is undecided, since the lowest states are too close to rank with confidence.", "The magnetic order is in doubt, since the runs that ranked the orders may have filled the orbitals differently.", "The ground state's bands, in r²SCAN+rVV10, touch or overlap only slightly, and that functional can close a real gap."]}, "run_times": {"this_property": ["HSE06 single point with band energies (12 atoms, 45 k-points, bands at 10 k-points, spin-polarised): 25 min on 16 vCPUs (Intel Xeon).", "HSE06 single point with band energies (12 atoms, 45 k-points, bands at 10 k-points, spin-polarised): 27 min on 32 vCPUs (Intel Xeon).", "PBEsol+U single point, 2 runs (12 atoms, 8 k-points, spin-polarised): 14 s to 1.9 min each on 4 vCPUs (Intel Xeon).", "PBEsol+U search for the lowest filling of the orbitals (12 atoms, 8 k-points, spin-polarised, light settings): 4.7 min on 4 vCPUs (Intel Xeon).", "Together these used 22 vCPU-hours."]}}